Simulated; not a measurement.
{"formula": "Ba2FeNbO6", "space_group": "Fm-3m", "property": "refractive index and optical absorption", "method": {"name": "r²SCAN+U by independent particles, moved to HSE06's gap, without excitons, local fields, phonons or spin–orbit coupling", "program": "dft", "known_error": "We have no test on magnets, and in our tests on 54 other crystals with direct gaps over 1.2 eV, it missed the refractive index measured below the gap by 3% on average."}, "notes": ["In a magnet one shift for all transitions is crude, and those within an ion's own shell, which colour many such crystals, are missing. Its magnetic order, with its orbitals, has less symmetry than the given structure, and so adds to any difference between polarisations. Domains, or warmth, would average that part out.", "The onsets share the error of HSE06's gap. In our tests on 44 magnetic insulators of 3d metals, HSE06 missed the measured gap, mostly an edge of absorption, by 0.7 eV on average, and was usually too wide.", "The remaining notes are on the crystal's structure and ground state.", "In our tests on oxides, the gap in r²SCAN with a U missed measured ones by 0.5 eV on average, and was about as often too wide as too narrow.", "r²SCAN+U can choose the wrong magnetic order, or give one to a crystal that really has none."], "caution": "Some of these results are doubtful; see the notes after them.", "values": {"refractive_index_at_long_wavelengths": 2.23, "electronic_permittivity": 4.96, "refractive_index_at_589_nm": 2.32, "abbe_number": 17, "onset_of_direct_absorption_at_1_per_μm_eV": 3.41, "onset_above_band_gap_eV": 0.07, "onset_of_direct_absorption_at_10_per_μm_eV": 3.69, "direct_absorption_at_589_nm_per_μm": 0, "efficiency_of_an_ideal_solar_cell_0.5_μm_thick_by_direct_absorption_percent": 1.7}, "structure": {"cell": {"a": 8.12}, "sites": [["Ba", "8c", 0.25, 0.25, 0.25], ["Fe", "4a", 0, 0, 0], ["Nb", "4b", 0.5, 0.5, 0.5], ["O", "24e", 0.2535, 0, 0]], "relaxed_in": "r²SCAN+U (U = 2.5 eV on Fe)", "starting_structure": "a calculated one from the Alexandria database"}, "ground_state": {"method": "r²SCAN+U", "program": "dft", "energy_above_hull_meV_per_atom": 0, "magnetic_order": "antiferromagnetic"}, "notes_on_the_results": {"notes": ["Every transition is moved up by 0.89 eV, which makes the least direct gap 3.37 eV, as in HSE06. The band gap in HSE06 is 3.34 eV, and without phonons nothing is absorbed between the two.", "The transition across r²SCAN+U's least direct gap is weak: its Kane energy 2|p|²/m is 0.28 eV, as a mean over polarisations. That is summed over the 2 transitions within about 0.03 eV of the lowest. The first transition at that point whose mean Kane energy is 1 eV or more lies 1.05 eV higher.", "Some polarisation reaches 1 per μm at 3.40 eV, and at 3.53 eV all of them do, a spread of 0.13 eV.", "Up to 10 eV, the mean ε₂, smoothed, has peaks of 7.6 at 4.8 eV, 4.0 at 5.4 eV and 6.4 at 6.3 eV.", "The order of its spins splits polarisations that the given structure makes alike, so the spread of the onsets is unsure, and the birefringence may owe something to that order."]}, "run_times": {"this_property": ["HSE06 single point (20 atoms, 32 k-points, spin-polarised): 35 s on 16 vCPUs (AMD EPYC).", "r²SCAN+U single point with independent-particle optics, 2 runs (20 atoms, 256 k-points, spin-polarised): 37 s (1 k-point for the optics, 69 empty bands) and 18 min (99 empty bands) on 16 vCPUs (AMD EPYC).", "Together these used 5.1 vCPU-hours."]}}